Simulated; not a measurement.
{"formula": "YbBO3", "space_group": "R-3c", "property": "magnetic ground state among collinear orders", "method": {"name": "r²SCAN", "program": "dft", "known_error": "On compounds of Ce, Yb and the actinides in our tests, it told rightly whether a magnet has a net moment or is an antiferromagnet in 29 of 41, and gave moments to 30 of 43 that have no magnetic order."}, "notes": ["The moments are spins alone, and a site's is that within a sphere whose radius is about 0.4 of its atom's shortest bond.", "The values with spin–orbit coupling rest on a further run, with no atom moved and the spins started along c. All the others leave it out.", "The measured crystal that matches it was made under high pressure, and may be only metastable at normal pressure.", "A real form can lie above another if it is made at high pressure or temperature. DFT can also misrank two forms, as r²SCAN puts rutile above anatase, and hcp Co above bcc.", "r²SCAN binds trivalent Yb too weakly, by about 0.6 eV for each Yb atom beyond its usual error, and divalent YbCl₂ by 0.4, in our tests against measurement. It also puts Yb's filled 4f levels too high, which narrows the gap of a compound of divalent Yb or closes it.", "Beside the open 4f shell of trivalent Ce, Eu or Yb, the gap in r²SCAN usually opens at the 4f levels, and was 4 to 8 times too narrow in our tests on five oxides."], "caution": "Some of these results are doubtful; see the notes after them.", "structure": {"cell": {"a": 4.924, "c": 16.302}, "sites": [["Yb", "6b", 0, 0, 0], ["B", "6a", 0, 0, 0.25], ["O", "18e", 0.2798, 0, 0.25]], "relaxed_in": "r²SCAN", "starting_structure": "a measured one from the Crystallography Open Database"}, "values": {"magnetic_order": "ferromagnetic", "kind_of_order_is_decided_in_this_method": false, "net_moment_μB_per_formula_unit": 1.0, "magnetisation_T": 0.2, "site_moments_μB": {"Yb": 0.93}, "with_spin_orbit": {"sizes_of_spin_moments_μB": {"Yb": 0.86}, "net_spin_moment_μB_per_formula_unit": 0.92}, "without_it_on_the_same_k_points": {"sizes_of_spin_moments_μB": {"Yb": 0.93}, "net_spin_moment_μB_per_formula_unit": 1.0}, "list_of_orders_from_another_structure_or_filling": [{"order": "parallel spins", "energy_meV_per_magnetic_atom": 0}, {"order": "spins opposed in all of the Yb–Yb pairs at 3.92 Å and all at 3.96 Å", "energy_meV_per_magnetic_atom": 1.1}, {"order": "spins opposed in half of the Yb–Yb pairs at 3.92 Å and none at 3.96 Å", "energy_meV_per_magnetic_atom": 2.2}, {"order": "spins opposed in half of the Yb–Yb pairs at 3.92 Å and all at 3.96 Å", "energy_meV_per_magnetic_atom": 3.3}]}, "ground_state": {"method": "r²SCAN", "program": "dft", "energy_above_hull_meV_per_atom": 35}, "notes_on_the_results": {"notes": ["By their coarse meshes of k-points, the list's energies can be several meV off.", "The runs in the list of orders had another structure, spin state or filling of the orbitals than the ground state, so their energies don't measure the coupling of its spins.", "The crystal lies 35 meV per atom above another structure of this formula, one built by analogy with a form of ErBO₃, in space group C2/c.", "The magnetic order is undecided, since the lowest states are too close to rank with confidence. One of them has opposed spins and no net moment, and the values are for another.", "This is the lowest state found from 18 collinear starts. The list's distances and energies, per Yb, are from rougher runs with fewer k-points, on one structure close to the final one. With the two compared states relaxed and with the full k-points, the best other state lies 0.3 meV per Yb higher. In the rougher runs, an opposed order at +2.2 meV per Yb has a gap in r²SCAN that is 0.06 eV wider than parallel spins'. The list leaves out further states, from +5.0 up.", "Parallel spins gain 211 meV per Yb on leaving the crystal's symmetry, under which the electrons share a degenerate level's orbitals equally. That comes from filling some of those orbitals rather than others, together with the distortion, and mostly from the filling if the atoms hardly move.", "Spin–orbit coupling, which the search of orders leaves out, splits an f shell's levels by itself, so the real crystal may gain nothing by distorting.", "A distortion to a lower symmetry strains the crystal by up to 0.8% and shifts atoms by up to 0.02 Å, which is averaged out in the structure that is given."]}}